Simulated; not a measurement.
{"series": "Exchange of Et in ZrEt4 with a co-reactant, in the gas", "what_changes": "the co-reactant", "about": "These values are gathered from the members' own records, and the series may have further members that aren't given here. A pair of members is compared in the methods that have both. The methods disagree on it if two put it in opposite orders, each by more than any stated margin, and it's otherwise too close to tell if one is within that margin. Signs are counted likewise. A percentage is null where the mean size is within the margin. Agreement between methods doesn't show that they're right.", "quantities": [{"quantity": "the reaction's enthalpy at 298 K, in kJ/mol", "methods_and_checks": ["Single points, in Gaussian bases, on PBE0-D3(BJ) structures, with shared vibrational and spin–orbit terms. CCSD(T) is in a triple-zeta basis, with MP2's correction to quadruple zeta. A member may never have been made. The check that follows covers only the members that are marked as within it. On 30 measured exchange enthalpies (nearly all the mean, per ligand, of replacing all of a centre's halides, methyls or hydrides with HF or water), ωB97M-V is off by a mean of 5 kJ/mol (11%), and passes the marks that were set beforehand."], "members": [{"member": "HF, which leaves F on the centre and gives H–Et", "ωB97M-V": -250.5, "PBE0-D3(BJ)": -239.7, "r²SCAN-D4": -251.7, "ωB97M(2)": -251.9, "CCSD(T)": -242.6}, {"member": "NH3, which leaves NH2 on the centre and gives H–Et", "ωB97M-V": -123.1, "PBE0-D3(BJ)": -117.7, "r²SCAN-D4": -121.4, "ωB97M(2)": -125.4, "CCSD(T)": -123.1}, {"member": "H2O, which leaves OH on the centre and gives H–Et", "ωB97M-V": -199.6, "PBE0-D3(BJ)": -187.4, "r²SCAN-D4": -196.2, "ωB97M(2)": -202.4, "CCSD(T)": -196.6}, {"member": "H2S, which leaves SH on the centre and gives H–Et", "ωB97M-V": -156.2, "PBE0-D3(BJ)": -156.4, "r²SCAN-D4": -160.5, "ωB97M(2)": -161.3, "CCSD(T)": -158.0}], "agreement": {"margin": 4.0, "all methods": {"on_each_member's_sign": {"agree": 4, "disagree": 0}, "on_each_pair's_order": {"agree": 6, "disagree": 0}}, "PBE0-D3(BJ) against ωB97M-V": {"on_each_member's_sign": {"agree": 4, "disagree": 0}, "on_each_pair's_order": {"agree": 6, "disagree": 0}, "mean_difference": 7.05, "mean_absolute_difference_as_percent_of_the_mean_size": 3.9, "mean_absolute_difference_in_changes_between_members_as_percent_of_their_mean_size": 10.0}, "r²SCAN-D4 against ωB97M-V": {"on_each_member's_sign": {"agree": 4, "disagree": 0}, "on_each_pair's_order": {"agree": 6, "disagree": 0}, "mean_difference": -0.1, "mean_absolute_difference_as_percent_of_the_mean_size": 1.5, "mean_absolute_difference_in_changes_between_members_as_percent_of_their_mean_size": 6.1}, "ωB97M(2) against ωB97M-V": {"on_each_member's_sign": {"agree": 4, "disagree": 0}, "on_each_pair's_order": {"agree": 6, "disagree": 0}, "mean_difference": -2.9, "mean_absolute_difference_as_percent_of_the_mean_size": 1.6, "mean_absolute_difference_in_changes_between_members_as_percent_of_their_mean_size": 2.7}, "CCSD(T) against ωB97M-V": {"on_each_member's_sign": {"agree": 4, "disagree": 0}, "on_each_pair's_order": {"agree": 6, "disagree": 0}, "mean_difference": 2.27, "mean_absolute_difference_as_percent_of_the_mean_size": 1.7, "mean_absolute_difference_in_changes_between_members_as_percent_of_their_mean_size": 7.5}}}, {"quantity": "the saddle point's enthalpy over the separate reactants at 298 K, in kJ/mol", "methods_and_checks": ["Single points, in Gaussian bases, on PBE0-D3(BJ) structures, with shared vibrational and spin–orbit terms. CCSD(T) is in a triple-zeta basis, with MP2's correction to quadruple zeta. A member may never have been made. The check that follows covers only the members that are marked as within it. A check on 9 measured activation energies (of β-hydride elimination from alkyls of B, Al and Ga, and of the decay of SiH4, Si2H6 and GeH4) missed its marks, as only 5 gave a saddle in PBE0. With ωB97M-V added for such saddles, 9 of the same cases give one, and ωB97M-V is off by a mean of 10 kJ/mol (6.3%), and most on Si2H6, whose saddle lies under its products. Its changes between like molecules are 83% off, and too few are clear for a verdict. Any complex of the two reactants isn't calculated here. Where a Lewis acid meets a base such as NH3 or H2O, the barrier from their complex can be higher by 100 kJ/mol or more."], "members": [{"member": "NH3, which leaves NH2 on the centre and gives H–Et", "ωB97M-V": 15.8, "PBE0-D3(BJ)": 10.1, "r²SCAN-D4": 5.6, "ωB97M(2)": 14.9, "CCSD(T)": 14.4}, {"member": "H2O, which leaves OH on the centre and gives H–Et", "note": "The saddle lies below the separate reactants, which first bind to each other.", "ωB97M-V": -26.2, "PBE0-D3(BJ)": -27.2, "r²SCAN-D4": -33.4, "ωB97M(2)": -25.2, "CCSD(T)": -23.9}, {"member": "H2S, which leaves SH on the centre and gives H–Et", "ωB97M-V": 2.5, "PBE0-D3(BJ)": -6.8, "r²SCAN-D4": -8.5, "ωB97M(2)": 1.1, "CCSD(T)": 0.8}], "agreement": {"margin": 4.0, "all methods": {"on_each_member's_sign": {"agree": 2, "disagree": 0, "too_close_to_tell": 1}, "on_each_pair's_order": {"agree": 3, "disagree": 0}}, "PBE0-D3(BJ) against ωB97M-V": {"on_each_member's_sign": {"agree": 2, "disagree": 0, "too_close_to_tell": 1}, "on_each_pair's_order": {"agree": 3, "disagree": 0}, "mean_difference": -5.33, "mean_absolute_difference_as_percent_of_the_mean_size": 36.0, "mean_absolute_difference_in_changes_between_members_as_percent_of_their_mean_size": 19.8}, "r²SCAN-D4 against ωB97M-V": {"on_each_member's_sign": {"agree": 2, "disagree": 0, "too_close_to_tell": 1}, "on_each_pair's_order": {"agree": 3, "disagree": 0}, "mean_difference": -9.47, "mean_absolute_difference_as_percent_of_the_mean_size": 63.8, "mean_absolute_difference_in_changes_between_members_as_percent_of_their_mean_size": 9.0}, "ωB97M(2) against ωB97M-V": {"on_each_member's_sign": {"agree": 2, "disagree": 0, "too_close_to_tell": 1}, "on_each_pair's_order": {"agree": 3, "disagree": 0}, "mean_difference": -0.433, "mean_absolute_difference_as_percent_of_the_mean_size": 7.4, "mean_absolute_difference_in_changes_between_members_as_percent_of_their_mean_size": 5.7}, "CCSD(T) against ωB97M-V": {"on_each_member's_sign": {"agree": 2, "disagree": 0, "too_close_to_tell": 1}, "on_each_pair's_order": {"agree": 3, "disagree": 0}, "mean_difference": -0.267, "mean_absolute_difference_as_percent_of_the_mean_size": 12.1, "mean_absolute_difference_in_changes_between_members_as_percent_of_their_mean_size": 9.5}}}]}